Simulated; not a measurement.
{"formula": "NiTa2O6", "space_group": "P4_2/mnm", "property": "refractive index and optical absorption", "method": {"name": "r²SCAN+U by independent particles, moved to HSE06's gap, without excitons, local fields, phonons or spin–orbit coupling", "program": "dft", "known_error": "We have no test on magnets, and in our tests on 54 other crystals with direct gaps over 1.2 eV, it missed the refractive index measured below the gap by 3% on average."}, "notes": ["In a magnet one shift for all transitions is crude, and those within an ion's own shell, which colour many such crystals, are missing.", "The onsets share the error of HSE06's gap. In our tests on 44 magnetic insulators of 3d metals, HSE06 missed the measured gap, mostly an edge of absorption, by 0.7 eV on average, and was usually too wide.", "The remaining notes are on the crystal's structure and ground state.", "In our tests on oxides of divalent Mn or Ni, the gap in r²SCAN with a U was mostly too narrow, by up to 1.8 eV.", "r²SCAN+U can choose the wrong magnetic order, or give one to a crystal that really has none."], "caution": "Some of these results are doubtful; see the notes after them.", "values": {"refractive_index_at_long_wavelengths": 2.19, "electronic_permittivity": 4.78, "refractive_index_at_589_nm": 2.25, "refractive_index_at_589_nm_by_polarisation": {"across c": 2.22, "along c": 2.31}, "birefringence_at_long_wavelengths": 0.086, "birefringence_at_589_nm": 0.088, "abbe_number": 26, "onset_of_direct_absorption_at_1_per_μm_eV": 4.66, "onset_above_band_gap_eV": 0.24, "onset_of_direct_absorption_at_10_per_μm_eV": 4.9, "direct_absorption_at_589_nm_per_μm": 0, "efficiency_of_an_ideal_solar_cell_0.5_μm_thick_by_direct_absorption_percent": 0.0}, "structure": {"cell": {"a": 4.73, "c": 9.114}, "sites": [["Ni", "2a", 0, 0, 0], ["Ta", "4e", 0, 0, 0.3314], ["O", "4f", 0.31, 0.31, 0], ["O", "8j", 0.2971, 0.2971, 0.3255]], "relaxed_in": "r²SCAN+U (U = 2.4 eV on Ni)", "starting_structure": "a measured one from the Crystallography Open Database"}, "ground_state": {"method": "r²SCAN+U", "program": "dft", "energy_above_hull_meV_per_atom": 0, "magnetic_order": "antiferromagnetic"}, "notes_on_the_results": {"notes": ["Every transition is moved up by 1.04 eV, which makes the least direct gap 4.51 eV, as in HSE06. The band gap in HSE06 is 4.42 eV, and without phonons nothing is absorbed between the two.", "The transition across r²SCAN+U's least direct gap is forbidden or nearly so: its Kane energy 2|p|²/m is under 0.01 eV. The first transition at that point whose mean Kane energy is 1 eV or more lies 1.09 eV higher.", "The polarisations' onsets lie close together: their spread, from where one reaches 1 per μm to where all do, is 0.05 eV.", "Up to 12 eV, the mean ε₂, smoothed, has a peak of 8.1 at 6.1 eV.", "The order of its spins splits polarisations that the given structure makes alike, so the spread of the onsets is unsure, and the birefringence may owe something to that order."]}, "run_times": {"this_property": ["HSE06 single point with band energies (36 atoms, 12 k-points, bands at 3 k-points, spin-polarised): 5.4 min on 16 vCPUs (AMD EPYC).", "r²SCAN+U single point with independent-particle optics, 2 runs (36 atoms, 96 k-points, spin-polarised): 79 s (1 k-point for the optics, 113 empty bands) and 62 min (154 empty bands) on 16 vCPUs.", "Together these used 18 vCPU-hours."]}}